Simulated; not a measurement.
{"formula": "La2NiPt3As4", "space_group": "P-4m2", "property": "optical response and colour of a metal", "method": {"name": "r²SCAN", "program": "dft", "known_error": "In our tests on 21 metals, its reflectance near 633 nm missed the measured one by 4 percentage points in the median, but by 19 to 28 in copper, TiN and AuAl₂, and in an earlier test by 38 in VN."}, "notes": ["The spectrum is that of independent particles, without local fields or spin–orbit coupling. The free electrons' damping isn't calculated, but taken as 0.1 eV. The transitions between bands are smeared by 0.1 eV, and their lifetimes, which would smooth peaks and dips, are left out.", "A reflectance is a flat surface's at normal incidence, and the colour is that of its mirror reflection in daylight. They and ε are means over polarisations. The film is free-standing and has that mean ε, and the sunlight is AM1.5G. The sphere is far smaller than the wavelength, and a value for a range is a mean over photon energy.", "r²SCAN misplaces the f levels of La, so the transitions from or to them are unreliable.", "The lowest plasmon is taken as the first energy at which ε₁ rises through zero with an ε₂ under 2, or under 5 if that zero is sharp. The strongest peak of energy loss can lie far higher. Over 8 eV ε₁ often grazes zero, so the plasmon can be many eV wide, and another zero could have counted. Its energy hasn't been tested against measurement."], "values": {"unscreened_plasma_energy_of_free_electrons_eV": 3.74, "least_unscreened_plasma_energy_over_polarisations_eV": 2.51, "polarisation_of_plasmon_and_onset": "across c", "lowest_plasmon_eV": 15.38, "interband_onset_eV": null, "reflectance_percent": {"450 nm": 45, "550 nm": 46, "633 nm": 46, "650 nm": 46}, "permittivity_at_633_nm": {"ε1": 3.4, "ε2": 15}, "interband_ε2": {"0.5 eV": 46, "0.75 eV": 48, "1 eV": 32, "1.25 eV": 18, "1.5 eV": 16, "2 eV": 15, "3 eV": 12, "5 eV": 8.5}, "colour_CIELAB": {"L*": 74, "a*": 0, "b*": 2, "C*": 2}, "sunlight_absorbed_by_an_opaque_piece_percent": 47, "daylight_through_a_10_nm_film_percent": 30, "width_of_hyperbolic_range_eV": 0.0, "absorption_of_a_small_sphere_in_water_um2_per_um3": {"400 to 700 nm": 16, "700 to 1350 nm": 7.4}, "mean_interband_ε2_from_800_to_2500_nm": 32}, "structure": {"cell": {"a": 4.436, "c": 9.785}, "sites": [["La", "2g", 0, 0.5, 0.2449], ["Ni", "1a", 0, 0, 0], ["Pt", "1b", 0.5, 0.5, 0], ["Pt", "2g", 0, 0.5, 0.6202], ["As", "1c", 0.5, 0.5, 0.5], ["As", "1d", 0, 0, 0.5], ["As", "2g", 0, 0.5, 0.876]], "relaxed_in": "r²SCAN", "starting_structure": "a calculated one from the Alexandria database"}, "ground_state": {"method": "r²SCAN", "program": "dft", "energy_above_hull_meV_per_atom": 75, "magnetic_order": "none"}, "notes_on_the_results": {"notes": ["The free electrons' plasma energy is 3.74 eV (4.2 across c and 2.5 along c). The plasmon is given for light polarised across c, where the crystal conducts best. That polarisation's ε₁ first rises through zero at 1.61 eV, but with an ε₂ of 17 that is too damped to count as a plasmon. The lowest zero that is sharp, or has little loss, is the plasmon at 15.38 eV.", "For light polarised across c, the ε₂ of the transitions between bands is already over 1 at 0.3 eV, the lowest energy that is looked at, so no onset is given. A clear window, in which it stays under 1 just above the plasmon, is looked for only where the plasmon lies under 5 eV.", "At 633 nm, depending on the polarisation, it reflects 49% across c and 40% along c, a contrast of 9 points.", "The absorption of a small sphere of it in water has no strong, clear peak between 0.5 and 5 eV, but rises to 49 μm² per μm³ by 5 eV. The sphere's plasmon needs ε₁ near −3.5 and a small ε₂.", "From 0.42 eV to 0.90 eV, ε₁ is negative for one polarisation and positive for another, and that is the widest of several such stretches. But to count as hyperbolic it has to be larger in size than ε₂ in both, and no such range is 0.05 eV wide. Within that stretch it comes nearest at 0.52 eV, where ε is −32 + 65i across c and 19 + 37i along c."]}, "run_times": {"this_property": ["r²SCAN single point with independent-particle optics (10 atoms, 294 k-points, 147-point k-mesh for the optics, 178 bands, k·p interpolation between the k-points): 2.1 min on 4 vCPUs (AMD EPYC)."]}}